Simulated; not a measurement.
{"formula": "W2C", "space_group": "Pbcn", "property": "optical response and colour of a metal", "method": {"name": "r²SCAN", "program": "dft", "known_error": "In our tests on 21 metals, its reflectance near 633 nm missed the measured one by 4 percentage points in the median, but by 19 to 28 in copper, TiN and AuAl₂, and in an earlier test by 38 in VN."}, "notes": ["The spectrum is that of independent particles, without local fields or spin–orbit coupling. The free electrons' damping isn't calculated, but taken as 0.1 eV. The transitions between bands are smeared by 0.1 eV, and their lifetimes, which would smooth peaks and dips, are left out.", "A reflectance is a flat surface's at normal incidence, and the colour is that of its mirror reflection in daylight. They and ε are means over polarisations. The film is free-standing and has that mean ε, and the sunlight is AM1.5G. The sphere is far smaller than the wavelength, and a value for a range is a mean over photon energy. The dip is the lowest clear local minimum from 390 to 750 nm, and its place is only rough.", "The lowest plasmon is taken as the first energy at which ε₁ rises through zero with an ε₂ under 2, or under 5 if that zero is sharp."], "values": {"unscreened_plasma_energy_of_free_electrons_eV": 5.01, "least_unscreened_plasma_energy_over_polarisations_eV": 4.34, "polarisation_of_plasmon_and_onset": "along a", "lowest_plasmon_eV": null, "interband_onset_eV": null, "reflectance_percent": {"450 nm": 52, "550 nm": 50, "633 nm": 56, "650 nm": 58}, "permittivity_at_633_nm": {"ε1": -3.1, "ε2": 18}, "dip_in_reflectance": {"wavelength_nm": 520, "reflectance_percent": 48}, "interband_ε2": {"0.5 eV": 78, "0.75 eV": 56, "1 eV": 54, "1.25 eV": 42, "1.5 eV": 31, "2 eV": 17, "3 eV": 20, "5 eV": 13}, "plasmonic_quality_−ε1/ε2_at_633_nm": 0.18, "colour_CIELAB": {"L*": 77, "a*": 5, "b*": -1, "C*": 5}, "sunlight_absorbed_by_an_opaque_piece_percent": 37, "daylight_through_a_10_nm_film_percent": 25, "width_of_hyperbolic_range_eV": 0.0, "absorption_of_a_small_sphere_in_water_um2_per_um3": {"400 to 700 nm": 13, "700 to 1350 nm": 3.9}, "mean_interband_ε2_from_800_to_2500_nm": 50}, "structure": {"cell": {"a": 4.717, "b": 6.081, "c": 5.205}, "sites": [["W", "8d", 0.2443, 0.1236, 0.081], ["C", "4c", 0, 0.379, 0.25]], "relaxed_in": "r²SCAN", "starting_structure": "a calculated one from the Materials Project"}, "ground_state": {"method": "r²SCAN", "program": "dft", "energy_above_hull_meV_per_atom": 110, "magnetic_order": "none"}, "notes_on_the_results": {"notes": ["The free electrons' plasma energy is 5.01 eV (5.4 along a, 4.3 along b and 5.2 along c). The plasmon is given for light polarised along a, where the crystal conducts best. That polarisation's ε₁ first rises through zero at 2.28 eV, but with an ε₂ of 16 that is too damped to count as a plasmon. That polarisation has no plasmon up to 24 eV.", "Up to 8 eV, the mean ε₂ of the transitions between bands has a local peak of 21 at 2.8 eV. For light polarised along a, the ε₂ of the transitions between bands is already over 1 at 0.3 eV, the lowest energy that is looked at, so no onset is given.", "At 633 nm, by axis, ε is −7.7 + 17i along a, −1.5 + 20i along b and −0.20 + 17i along c. Depending on the polarisation, it reflects 62% along a, 55% along b and 51% along c, a contrast of 10 points by the unrounded values.", "The absorption of a small sphere of it in water has no strong, clear peak between 0.5 and 5 eV, but rises to 39 μm² per μm³ by 5 eV. The sphere's plasmon needs ε₁ near −3.5 and a small ε₂.", "From 4.34 eV to 5.83 eV, ε₁ is negative for one polarisation and positive for another, and that is the widest of several such stretches. But to count as hyperbolic it has to be larger in size than ε₂ in both, and no such range is 0.05 eV wide. Within that stretch it comes nearest at 5.33 eV, where ε is −0.53 + 11i along a, 1.7 + 13i along b and −1.7 + 14i along c."]}, "run_times": {"this_property": ["r²SCAN single point with independent-particle optics (12 atoms, 420 k-points, 88 empty bands): 22 min on 4 vCPUs (AMD EPYC)."]}}